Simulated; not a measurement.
{"formula": "CeCr4Al8", "space_group": "I4/mmm", "property": "plasma frequency and Fermi velocity", "method": {"name": "r²SCAN", "program": "The DFT code and BoltzTraP2 26.3.1", "known_error": "In our tests on 28 metals, its plasma frequencies missed the measured ones by 13% in the median and were mostly too high, most of all in the magnets Fe and FeSn, at 1.7 and 2.6 times the measured."}, "notes": ["BoltzTraP2 interpolated the bands from 140 irreducible k-points. The sums over the Fermi surface are at 300 K, without spin–orbit coupling. The plasma frequency is Drude's, unscreened. All electrons are taken to have one mean free path λ, which isn't calculated. Correlations that make electrons heavier are left out.", "These are the figures of the magnetic order that is given, and can change much with that order.", "Where Ce's 4f states lie at the Fermi level, their correlation can make the real velocity and plasma frequency far lower.", "The remaining notes are on the crystal's structure and ground state.", "r²SCAN leaves the 4f electron of trivalent Ce at the Fermi level, which can make an insulator a metal. A partly filled 4f shell has several states in r²SCAN, and a calculation can end in one that is up to 0.1 eV per atom above the lowest. r²SCAN puts the magnetic metals Cr, Fe and Co too low in energy beside many of their compounds, so one that has been made can seem unstable, most of all where that element is among its competing phases.", "r²SCAN can give a metal moments that are too large, or that the real one lacks, and can choose the wrong order."], "caution": "The crystal's structure or ground state is in some doubt; see the notes after the results.", "structure": {"cell": {"a": 9.099, "c": 5.206}, "sites": [["Ce", "2a", 0, 0, 0], ["Cr", "8f", 0.25, 0.25, 0.25], ["Al", "8i", 0.3508, 0, 0], ["Al", "8j", 0.2739, 0.5, 0]], "relaxed_in": "r²SCAN", "starting_structure": "a calculated one from the Materials Project"}, "values": {"plasma_frequency_eV": 1.79, "rms_fermi_velocity_1e5_m_per_s": 2.58, "resistivity_times_mean_free_path_1e-16_ohm_m2": 42.9, "lowest_plasma_frequency_eV": 1.49, "highest_plasma_frequency_eV": 1.93, "resistivity_times_mean_free_path_along_best_axis_1e-16_ohm_m2": 37.1, "resistivity_times_mean_free_path_along_worst_axis_1e-16_ohm_m2": 62.3}, "ground_state": {"method": "r²SCAN", "program": "dft", "energy_above_hull_meV_per_atom": 5, "magnetic_order": "antiferromagnetic"}, "notes_on_the_results": {"notes": ["The plasma frequency is 1.93 eV in the ab plane and 1.49 along c, with a root mean square of 1.79. On their own k-mesh, these sums have 0.31 states per eV and atom at the Fermi level.", "The resistivity times λ is 37.1 × 10⁻¹⁶ Ω m² in the ab plane and 62.3 along c, with a harmonic mean of 42.9.", "The remaining notes are on the crystal's structure and ground state.", "In its magnetic order, a distortion shifts atoms by up to 0.03 Å, which is averaged out in the structure that is given."]}, "run_times": {"this_property": ["r²SCAN single point with band energies, 5 runs (26 atoms, 250 k-points, spin-polarised): from 1.9 min (bands at 30 k-points) to 5.2 min (bands at 320 k-points) on 16 vCPUs (AMD EPYC), summing to 17 min.", "BoltzTraP2, band interpolation and Boltzmann transport, 3 runs (26 atoms, 18 bands): from 3 s (60 irreducible k-points) to 4 s (140 irreducible k-points) on 4 vCPUs (AMD EPYC), summing to 11 s.", "Together these used 4.6 vCPU-hours."]}}